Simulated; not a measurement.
{"formula": "Ba4Ce3O10", "space_group": "I4/mmm", "property": "refractive index and optical absorption", "method": {"name": "r²SCAN by independent particles, moved to HSE06's gap, without excitons, local fields, phonons or spin–orbit coupling", "program": "dft", "known_error": "In our tests on 54 crystals with direct gaps over 1.2 eV, it missed the refractive index measured below the gap by 3% on average, while Abbe numbers were about a quarter too high, and absorption near the edge was often only half the measured."}, "notes": ["r²SCAN misplaces the f levels of Ce, so the transitions from or to them are unreliable.", "The onsets share the error of HSE06's gap. In our three tests on gaps that end in an empty f level, HSE06 without spin–orbit coupling lay 0 to 1.1 eV above the measured optical gap.", "Coordinates of k are in the reciprocal axes of the conventional cell.", "The remaining notes are on the crystal's structure and ground state.", "The gap in r²SCAN is typically 20 to 30% too narrow, by our tests."], "caution": "Some of these results are doubtful; see the notes after them.", "structure": {"cell": {"a": 4.45, "c": 31.136}, "sites": [["Ba", "4e", 0, 0, 0.2954], ["Ba", "4e", 0, 0, 0.4297], ["Ce", "2a", 0, 0, 0], ["Ce", "4e", 0, 0, 0.143], ["O", "4c", 0, 0.5, 0], ["O", "4e", 0, 0, 0.0713], ["O", "4e", 0, 0, 0.2145], ["O", "8g", 0, 0.5, 0.1413]], "relaxed_in": "r²SCAN", "starting_structure": "a calculated one from the Alexandria database"}, "values": {"refractive_index_at_long_wavelengths": 2.0, "electronic_permittivity": 4.0, "refractive_index_at_589_nm": 2.05, "refractive_index_at_589_nm_by_polarisation": {"across c": 2.04, "along c": 2.07}, "birefringence_at_long_wavelengths": 0.035, "birefringence_at_589_nm": 0.038, "abbe_number": 29, "onset_of_direct_absorption_at_1_per_μm_eV": 4.82, "onset_above_band_gap_eV": 0.48, "onset_of_direct_absorption_at_10_per_μm_eV": 5.04, "direct_absorption_at_589_nm_per_μm": 0, "efficiency_of_an_ideal_solar_cell_0.5_μm_thick_by_direct_absorption_percent": 0.0}, "ground_state": {"method": "r²SCAN", "program": "dft", "energy_above_hull_meV_per_atom": 36, "magnetic_order": "none"}, "notes_on_the_results": {"notes": ["Every transition is moved up by 1.74 eV, which makes the least direct gap 4.42 eV, as in HSE06. The band gap in HSE06 is 4.34 eV, and without phonons nothing is absorbed between the two.", "The transition across r²SCAN's least direct gap, at the zone-boundary point k = (0, 0, 1), is forbidden or nearly so: its Kane energy 2|p|²/m is under 0.01 eV. The first transition at that point whose mean Kane energy is 1 eV or more lies 2.30 eV higher.", "Direct absorption that is under 1 per μm, but can still matter in a thick piece, begins at the least direct gap of 4.42 eV.", "The polarisations' onsets lie close together: their spread, from where one reaches 1 per μm to where all do, is 0.02 eV.", "Up to 11 eV, the mean ε₂, smoothed by 0.1 eV, has peaks of 3.0 at 5.3 eV, 6.1 at 5.9 eV, 3.1 at 6.8 eV and 5.7 at 9.0 eV.", "Spin–orbit coupling, which is left out, narrows the least direct gap by 0.19 eV, and may move the onsets by as much."]}, "run_times": {"this_property": ["HSE06 single point with band energies (17 atoms, 25 k-points, bands at 5 k-points): 92 s on 16 vCPUs (AMD EPYC).", "r²SCAN single point with independent-particle optics (17 atoms, 81 k-points, 186 bands, k·p interpolation between the k-points): 60 s on 4 vCPUs (AMD EPYC).", "r²SCAN single point with independent-particle optics (17 atoms, 81 k-points, 1 k-point for the optics, 86 empty bands): 26 s on 4 vCPUs (AMD EPYC).", "Together these used 30 vCPU-minutes."]}}